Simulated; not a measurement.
{"material": "amorphous SiO₂/largely crystalline HfO₂ with an oxide layer of 50% Ba and 50% Dy", "family": "dipole layers between amorphous silica and largely crystalline hafnia", "design": {"dopant": "Dy", "codopant": "Ba", "share": 50}, "added_cations_1e14_per_cm2": {"Ba": 3.63, "Dy": 3.63}, "method": "Learned potentials made this structure. NEP89 quenched the two films, and PET-MAD relaxed them, and then, with every mass set to 25 u, melted the middle of the stack at 5000 K, held it at 3200 K for 4.5 ps, cooled it to 1400 K in 9 ps and then to 100 K, and relaxed it. r²SCAN in our DFT code at 500 eV (PAW, Γ point, dipole correction) then relaxed it for up to 12 steps, towards 0.12 eV/Å. Atoms tagged 0 stayed where the potentials put them, and those tagged 2 moved as one body. The undoped stacks' and crystalline oxides' values were calculated beforehand in our DFT code, with the same PAW files. A threshold shift is the vacuum step of a blank, which is the same stack with a layer of HfO₂, less this stack's. The learned potential is poor for open 4f shells, so it melted Y in place of Dy, and only the DFT relaxation tells the two apart. There Dy is trivalent, with its 4f electrons held in the core, so their levels are left out of the gap.", "check_against_measurements": "This method missed its check: for six elements, differences between mean shifts were 0.32 V off, where 0.25 was allowed and predicting no change gives 0.44. That supports a large change's direction, and not its size. The other quantities are unchecked. No measured shift was compared for Ba. Measured with Dy alone, in other stacks: about −0.25 V from a 1 nm cap, of which an unknown share reached the interface (Van Elshocht et al., Journal of Vacuum Science and Technology B 27, 209, 2009).", "limits": "There is no silicon channel, gate metal or fixed charge, and the layer was put at the interface by hand. The potentials have no explicit long-range electrostatics. PET-MAD's energies favour large dipoles more than r²SCAN's do, so it probably exaggerates differences between layers. The slab's free faces can set its gap. The melt's height is fixed by an assumed volume for each oxide, which the added thickness mostly repeats.", "note": "This is one small glass. Its step scatters from glass to glass by 0.6 to 1.2 V, depending on the layer, so only the mean of many is a prediction. A state's shares are as our DFT code divides it among the atoms, and another division would give other shares.", "caution": "Some of these results are doubtful; see the notes after them.", "zero_of_the_shifts": "The blank only adds HfO₂ to HfO₂, which should shift nothing, yet its vacuum step lies 0.26 ± 0.05 V from that of the stack with no layer, for an unknown cause. So the zero of these shifts is unsure by about that much, and those from the blank were mostly more negative than the measured ones.", "threshold_shift_of_all_cells_V": {"mean": -0.98, "standard_error": 0.08, "cells": 128, "mean_from_the_stack_with_no_layer": -0.715}, "r2SCAN": {"vacuum_step_hafnia_less_silica_eV": -0.933, "slab_gap_eV": 4.299, "highest_filled_state_shares": {"O": 0.95, "Si": 0.0, "Hf": 0.04, "Ba": 0.0, "Dy": 0.01}, "lowest_empty_state_shares": {"O": 0.43, "Si": 0.0, "Hf": 0.55, "Ba": 0.01, "Dy": 0.0}, "threshold_shift_V": -0.482, "largest_force_left_eV_per_angstrom": 0.06, "dopants": {"Ba": {"effective_coordination_number": 5.35, "oxygen_bond_angstrom": 2.714, "share_of_its_oxygens_on_Si": 0.7, "share_of_its_oxygens_on_Hf": 0.35}, "Dy": {"effective_coordination_number": 5.5, "oxygen_bond_angstrom": 2.26, "share_of_its_oxygens_on_Si": 0.33, "share_of_its_oxygens_on_Hf": 0.76}}, "Si_O_Si_bridges": 42, "oxygens_on_one_Si": 12, "O_O_bonds": 0}, "structure_from_the_learned_potentials": {"cell_angstrom": [10.5, 10.5, 29.0], "elements": "O O O O O Si Si O Si Si Si O Si Si O O O Si O Si Si O O Si Si Si O O O O O Si O O O O O O O O Si O O O Si O O O O O O O O Si O O O Si Si O Si Si Si O Si O Si O O O O O Hf O O O Hf O Hf O O O O O O O Hf O O O Hf Hf O O O O Hf O O O O O O Hf Hf O Hf O Hf O O Hf O O Hf Hf O O Hf O Hf O Hf O Hf O Hf O O Hf O Hf O O Hf O O O O O O O Hf Hf O O O O Ba O O Dy Dy Ba O O Dy Ba O Dy O Ba", "tags": "101011000000111100101101001100010011001110100001010111001011010010110110211222221212112212212221212111111112222111222112211211122212121221211211111111111111111111", "positions_angstrom": [[9.898, 7.435, 10.534], [6.463, 9.793, 5.023], [8.136, 6.065, 12.003], [7.145, 3.904, 5.403], [5.657, 4.742, 11.918], [9.362, 0.776, 8.785], [5.062, 9.721, 5.861], [4.737, 3.018, 5.947], [2.286, 0.317, 5.94], [1.471, 7.931, 7.209], [6.609, 5.971, 8.296], [3.157, 4.156, 7.677], [9.206, 10.159, 14.556], [9.62, 5.948, 11.192], [1.21, 8.176, 8.773], [9.833, 0.945, 13.844], [5.326, 6.929, 7.921], [5.747, 4.28, 6.138], [1.389, 9.942, 15.474], [3.699, 2.698, 7.136], [0.331, 8.67, 10.007], [3.76, 8.944, 15.154], [3.79, 0.089, 5.304], [5.064, 3.255, 12.418], [8.681, 3.822, 5.971], [6.807, 9.943, 8.29], [9.911, 9.992, 9.628], [4.03, 8.865, 11.184], [4.597, 8.189, 5.751], [6.177, 4.528, 7.689], [0.676, 4.201, 8.315], [3.819, 2.02, 9.889], [8.748, 3.639, 7.591], [8.982, 10.395, 5.083], [0.161, 5.646, 12.369], [6.899, 5.698, 9.811], [1.889, 9.407, 6.652], [8.011, 6.479, 7.575], [9.694, 2.195, 9.54], [7.711, 0.688, 8.859], [2.191, 4.383, 8.99], [4.516, 2.015, 8.355], [6.442, 9.634, 12.176], [9.978, 0.842, 7.3], [9.97, 1.032, 5.684], [5.452, 10.163, 7.4], [8.366, 7.775, 5.26], [2.548, 3.019, 9.877], [2.732, 6.909, 6.957], [1.397, 9.171, 11.119], [0.962, 0.732, 5.076], [3.147, 0.641, 10.486], [4.97, 2.423, 10.976], [2.803, 9.901, 11.466], [9.45, 2.54, 5.324], [2.49, 1.681, 6.814], [5.873, 7.264, 11.526], [7.912, 9.303, 5.602], [5.664, 8.817, 11.066], [6.299, 9.11, 9.591], [9.066, 6.73, 6.315], [6.643, 5.865, 11.366], [4.341, 6.862, 6.612], [4.889, 5.607, 5.707], [2.354, 9.189, 14.409], [9.337, 5.275, 5.634], [9.755, 3.724, 8.879], [6.196, 2.623, 13.345], [0.046, 7.358, 6.645], [2.383, 5.64, 9.9], [9.406, 4.736, 10.114], [7.828, 9.237, 7.235], [9.604, 9.424, 22.437], [4.164, 2.31, 20.336], [1.631, 2.383, 19.724], [0.217, 0.674, 22.158], [6.936, 7.673, 23.528], [5.784, 2.423, 23.968], [4.345, 2.422, 22.448], [2.976, 9.415, 23.91], [4.175, 9.545, 20.264], [0.532, 5.924, 23.973], [5.344, 6.793, 14.129], [5.785, 5.927, 23.968], [3.841, 4.385, 18.055], [7.243, 2.094, 19.493], [6.937, 4.174, 23.534], [2.975, 5.918, 23.921], [7.184, 6.786, 18.67], [0.218, 4.172, 22.161], [9.602, 2.424, 22.44], [8.562, 7.643, 19.754], [2.939, 0.672, 21.963], [5.465, 4.172, 22.152], [2.976, 2.414, 23.926], [1.851, 7.315, 18.002], [9.603, 5.924, 22.436], [7.399, 9.966, 18.734], [0.533, 2.421, 23.977], [3.212, 5.826, 15.811], [7.544, 10.322, 14.567], [9.418, 7.692, 17.921], [1.176, 3.372, 16.701], [3.105, 7.87, 19.55], [1.752, 5.458, 17.092], [3.847, 5.973, 20.22], [5.378, 5.74, 18.497], [5.466, 7.67, 22.142], [4.348, 5.92, 22.447], [2.942, 7.66, 21.962], [8.224, 2.427, 23.906], [8.033, 4.016, 19.855], [9.312, 9.949, 16.198], [9.454, 9.401, 20.343], [1.685, 7.669, 23.547], [1.683, 4.169, 23.553], [8.192, 4.174, 21.949], [1.281, 4.726, 18.997], [8.731, 0.721, 19.73], [8.192, 0.678, 21.948], [6.933, 0.674, 23.531], [8.971, 4.256, 18.018], [4.599, 7.309, 15.822], [8.224, 9.424, 23.898], [0.214, 2.998, 18.379], [9.549, 2.593, 20.314], [2.564, 0.61, 19.86], [2.94, 4.161, 21.969], [0.534, 9.421, 23.975], [4.349, 9.42, 22.439], [6.397, 8.374, 16.098], [1.685, 0.67, 23.549], [1.639, 9.391, 19.47], [0.22, 7.674, 22.153], [2.998, 3.973, 19.826], [5.785, 9.424, 23.961], [8.224, 5.927, 23.9], [6.189, 4.521, 19.764], [8.195, 7.671, 21.946], [3.48, 0.781, 18.206], [9.214, 5.87, 20.335], [5.463, 0.674, 22.146], [7.248, 10.035, 16.647], [8.423, 6.094, 16.957], [10.149, 0.972, 18.312], [0.034, 5.923, 16.19], [8.28, 6.591, 15.068], [1.753, 7.802, 13.862], [3.09, 6.057, 12.277], [6.325, 5.389, 16.75], [9.364, 8.758, 13.733], [5.481, 0.85, 19.03], [10.31, 6.831, 14.188], [5.218, 3.273, 15.74], [2.657, 10.233, 13.078], [6.079, 1.051, 16.904], [0.552, 9.221, 17.511], [7.827, 1.265, 12.084], [4.476, 7.534, 18.087], [7.041, 8.1, 13.894], [3.674, 3.469, 13.194], [1.501, 2.005, 14.469]]}, "structure_after_r2SCAN": {"cell_angstrom": [10.5, 10.5, 29.0], "elements": "O O O O O Si Si O Si Si Si O Si Si O O O Si O Si Si O O Si Si Si O O O O O Si O O O O O O O O Si O O O Si O O O O O O O O Si O O O Si Si O Si Si Si O Si O Si O O O O O Hf O O O Hf O Hf O O O O O O O Hf O O O Hf Hf O O O O Hf O O O O O O Hf Hf O Hf O Hf O O Hf O O Hf Hf O O Hf O Hf O Hf O Hf O Hf O O Hf O Hf O O Hf O O O O O O O Hf Hf O O O O Ba O O Dy Dy Ba O O Dy Ba O Dy O Ba", "tags": "101011000000111100101101001100010011001110100001010111001011010010110110211222221212112212212221212111111112222111222112211211122212121221211211111111111111111111", "positions_angstrom": [[9.907, 7.505, 10.514], [6.463, 9.793, 5.023], [8.192, 6.142, 11.975], [7.145, 3.904, 5.403], [5.719, 4.811, 11.897], [9.358, 0.802, 8.782], [5.062, 9.721, 5.861], [4.737, 3.018, 5.947], [2.286, 0.317, 5.94], [1.471, 7.931, 7.209], [6.609, 5.971, 8.296], [3.157, 4.156, 7.677], [9.486, 10.478, 14.369], [9.67, 6.009, 11.171], [1.22, 8.205, 8.766], [10.078, 1.249, 13.609], [5.326, 6.929, 7.921], [5.747, 4.28, 6.138], [1.647, 10.184, 15.359], [3.699, 2.698, 7.136], [0.357, 8.726, 9.998], [4.038, 9.223, 14.978], [3.79, 0.089, 5.304], [5.085, 3.342, 12.382], [8.681, 3.822, 5.971], [6.807, 9.943, 8.29], [9.928, 10.035, 9.624], [4.074, 8.937, 11.166], [4.597, 8.189, 5.751], [6.177, 4.528, 7.689], [0.676, 4.201, 8.315], [3.82, 2.067, 9.868], [8.748, 3.639, 7.591], [8.982, 10.395, 5.083], [0.254, 5.765, 12.321], [6.944, 5.697, 9.799], [1.889, 9.407, 6.652], [8.011, 6.479, 7.575], [9.678, 2.222, 9.54], [7.709, 0.701, 8.84], [2.19, 4.408, 8.981], [4.516, 2.015, 8.355], [6.532, 9.729, 12.083], [9.978, 0.842, 7.3], [9.97, 1.032, 5.684], [5.452, 10.163, 7.4], [8.366, 7.775, 5.26], [2.547, 3.06, 9.884], [2.732, 6.909, 6.957], [1.442, 9.225, 11.093], [0.962, 0.732, 5.076], [3.162, 0.657, 10.342], [4.957, 2.479, 10.964], [2.846, 9.982, 11.393], [9.45, 2.54, 5.324], [2.49, 1.681, 6.814], [5.886, 7.312, 11.421], [7.912, 9.303, 5.602], [5.704, 8.873, 11.043], [6.313, 9.095, 9.555], [9.066, 6.73, 6.315], [6.699, 5.94, 11.352], [4.341, 6.862, 6.612], [4.889, 5.607, 5.707], [2.601, 9.429, 14.297], [9.337, 5.275, 5.634], [9.754, 3.748, 8.88], [6.192, 2.698, 13.32], [0.046, 7.358, 6.645], [2.386, 5.689, 9.851], [9.439, 4.776, 10.115], [7.828, 9.237, 7.235], [9.96, 9.844, 22.253], [4.514, 2.722, 20.146], [1.985, 2.782, 19.536], [0.573, 1.095, 21.974], [7.292, 8.094, 23.344], [6.14, 2.844, 23.783], [4.701, 2.843, 22.264], [3.332, 9.836, 23.726], [4.536, 9.972, 20.07], [0.888, 6.345, 23.789], [5.678, 7.041, 14.031], [6.141, 6.348, 23.783], [4.164, 4.809, 17.908], [7.589, 2.506, 19.342], [7.292, 4.595, 23.349], [3.331, 6.339, 23.737], [7.496, 7.221, 18.52], [0.574, 4.593, 21.977], [9.958, 2.845, 22.256], [8.893, 8.059, 19.588], [3.295, 1.093, 21.778], [5.821, 4.593, 21.968], [3.332, 2.835, 23.742], [2.171, 7.716, 17.84], [9.959, 6.345, 22.252], [7.741, 10.376, 18.538], [0.889, 2.842, 23.793], [3.512, 6.151, 15.639], [7.818, 10.636, 14.357], [9.743, 8.076, 17.753], [1.51, 3.77, 16.544], [3.439, 8.29, 19.369], [2.059, 5.855, 16.941], [4.2, 6.392, 20.054], [5.714, 6.158, 18.386], [5.822, 8.091, 21.958], [4.703, 6.341, 22.263], [3.298, 8.081, 21.778], [8.579, 2.848, 23.721], [8.379, 4.416, 19.692], [9.588, 10.356, 16.016], [9.808, 9.816, 20.15], [2.041, 8.09, 23.363], [2.039, 4.59, 23.369], [8.548, 4.594, 21.764], [1.603, 5.126, 18.839], [9.076, 1.128, 19.539], [8.548, 1.099, 21.764], [7.289, 1.095, 23.347], [9.296, 4.649, 17.846], [4.913, 7.616, 15.689], [8.58, 9.845, 23.714], [0.553, 3.396, 18.22], [9.907, 3.0, 20.126], [2.933, 1.023, 19.666], [3.296, 4.582, 21.785], [0.89, 9.842, 23.79], [4.705, 9.841, 22.255], [6.678, 8.768, 15.936], [2.041, 1.091, 23.365], [1.995, 9.813, 19.296], [0.576, 8.095, 21.969], [3.323, 4.381, 19.664], [6.141, 9.844, 23.777], [8.58, 6.348, 23.716], [6.547, 4.933, 19.617], [8.55, 8.092, 21.762], [3.834, 1.206, 18.001], [9.56, 6.289, 20.149], [5.819, 1.095, 21.962], [7.535, 10.443, 16.456], [8.725, 6.469, 16.836], [10.499, 1.367, 18.125], [0.334, 6.297, 16.054], [8.566, 6.918, 14.951], [2.019, 8.033, 13.748], [3.242, 6.225, 12.182], [6.599, 5.796, 16.619], [9.646, 9.052, 13.593], [5.835, 1.254, 18.864], [10.561, 7.113, 14.048], [5.352, 3.673, 15.674], [2.788, 10.457, 12.956], [6.421, 1.488, 16.743], [0.824, 9.607, 17.385], [7.877, 1.449, 12.01], [4.796, 7.94, 17.92], [7.326, 8.394, 13.802], [3.7, 3.651, 13.124], [1.733, 2.269, 14.373]]}, "notes_on_the_results": {"known_limit": "Where our DFT code holds a lanthanide's 4f shell in the core, it uses pslibrary's PAW files with an added f projector. That projector was set by agreement with VASP, so a repeat in VASP isn't wholly independent. "}, "run_times": ["melt and quench of 2 cells with the learned potential PET-MAD, 64 runs (162 atoms): 2,044 to 5,319 s each on 4 vCPUs (AMD EPYC, Intel Xeon).", "r²SCAN relaxation in our DFT code, 128 runs (162 atoms): 120 to 1,355 s each on 16 vCPUs (AMD EPYC, Intel Xeon).", "HSE06 single point in our DFT code, 4 runs (162 atoms): 487 to 841 s each on 16 vCPUs (AMD EPYC)."]}